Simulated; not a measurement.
{"formula": "NiPd4Ag", "space_group": "P4/mmm", "property": "magnetic moments under pressure", "method": {"name": "r²SCAN, from cells of slightly less and more volume with the shape and atoms relaxed, at 0 K", "program": "dft", "known_error": "In our tests of r²SCAN on three strongly magnetic metals, the net moment's fall with pressure was within 12% of the measured one in two of them, but three times too small in YFe₂, and in 29 crystals whose d ln m/d ln V was 1 or more, another meta-GGA found no magnetic order in half, and typically differed by a factor of two in the rest."}, "notes": ["The remaining notes are on the crystal's structure and ground state.", "r²SCAN can give a metal moments that are too large, or that the real one lacks, and can choose the wrong order."], "caution": "Some of these results are doubtful; see the notes after them.", "values": {"log_moment_slope_with_log_volume": 0.3, "hydrostatic_bulk_modulus_GPa": 167}, "structure": {"cell": {"a": 2.775, "c": 11.398}, "sites": [["Ni", "1a", 0, 0, 0], ["Pd", "2g", 0, 0, 0.3192], ["Pd", "2h", 0.5, 0.5, 0.1454], ["Ag", "1d", 0.5, 0.5, 0.5]], "relaxed_in": "r²SCAN", "starting_structure": "a calculated one from the Alexandria database"}, "ground_state": {"method": "r²SCAN", "program": "dft", "energy_above_hull_meV_per_atom": 6, "magnetic_order": "ferromagnetic", "kind_of_order_is_decided_in_this_method": false}, "notes_on_the_results": {"notes": ["With 2% less and more volume (steps of 0.02 in ln V), and the shape and atoms relaxed, in the same magnetic order, the pressure changes by +3.53 and −3.16 GPa, which is a bulk modulus of 167 GPa. Each 1% of volume changes a by 0.34% and c by 0.32%.", "The integral of the spin density's size, which is 0.36 μB per atom, changes by −0.63% when squeezed and by +0.56% when stretched, so d ln m/d ln V is 0.30. The net moment changes by −0.011 and +0.009 μB per formula unit.", "Its elastic constants didn't settle whether the structure is mechanically stable, and these results are for it with its symmetry kept.", "The remaining notes are on the crystal's structure and ground state.", "The magnetic order is undecided, since the lowest states are too close to rank with confidence."]}, "run_times": {"this_property": ["r²SCAN relaxation in a fixed cell, 7 runs (6 atoms, 972 k-points, spin-polarised): from 12 s (1 step) to 20 s (4 steps) on 16 vCPUs (AMD EPYC), summing to 99 s."]}}